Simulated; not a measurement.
{"formula": "Mo2O3(PO4)2", "space_group": "Pnma", "property": "electric field gradients and quadrupole couplings", "method": {"name": "r²SCAN", "program": "dft", "known_error": "In our tests on 74 crystals, 83 quadrupole couplings of various elements lay typically 10% from the measured ones, and within 25% four times in five, though small ones can be far off."}, "notes": ["The gradients are for atoms at rest. Vzz is the tensor's principal value of largest size. A coupling is the size of eQVzz/h, for the isotope's tabulated quadrupole moment Q (Stone, IAEA, INDC(NDS)-0833, 2021). A site's number counts its element's sites in the structure's order.", "The remaining notes are on the crystal's structure and ground state.", "A crystal with this formula and space group has been made, but this one began from another, predicted structure, and needn't have the same arrangement of atoms.", "The gap in r²SCAN is typically 20 to 30% too narrow, by our tests."], "values": {"sites": {"Mo1": {"Vzz_1e21_V_per_m2": -6.78, "asymmetry": 0.0, "isotope": "95Mo", "quadrupole_coupling_size_MHz": 3.61, "highest_NQR_line_MHz": 1.08}, "Mo2": {"Vzz_1e21_V_per_m2": -5.65, "asymmetry": 0.42, "isotope": "95Mo", "quadrupole_coupling_size_MHz": 3.01, "highest_NQR_line_MHz": 0.874}, "P1": {"Vzz_1e21_V_per_m2": -2.84, "asymmetry": 0.41}, "P2": {"Vzz_1e21_V_per_m2": -2.84, "asymmetry": 0.01}, "O1": {"Vzz_1e21_V_per_m2": -5.51, "asymmetry": 0.27, "Vzz_axis": "at 16° to its shortest bond (to Mo)", "isotope": "17O", "quadrupole_coupling_size_MHz": 3.41, "highest_NQR_line_MHz": 1.01}, "O2": {"Vzz_1e21_V_per_m2": 8.95, "asymmetry": 0.1, "Vzz_axis": "towards a neighbouring P", "isotope": "17O", "quadrupole_coupling_size_MHz": 5.54, "highest_NQR_line_MHz": 1.66}, "O3": {"Vzz_1e21_V_per_m2": -5.19, "asymmetry": 0.59, "Vzz_axis": "at 71° to its shortest bond (to Mo)", "isotope": "17O", "quadrupole_coupling_size_MHz": 3.21, "highest_NQR_line_MHz": 0.909}, "O4": {"Vzz_1e21_V_per_m2": 9.7, "asymmetry": 0.27, "Vzz_axis": "along c", "isotope": "17O", "quadrupole_coupling_size_MHz": 6.0, "highest_NQR_line_MHz": 1.78}, "O5": {"Vzz_1e21_V_per_m2": 9.36, "asymmetry": 0.17, "Vzz_axis": "towards a neighbouring P", "isotope": "17O", "quadrupole_coupling_size_MHz": 5.79, "highest_NQR_line_MHz": 1.73}, "O6": {"Vzz_1e21_V_per_m2": 11.0, "asymmetry": 0.22, "Vzz_axis": "towards a neighbouring P", "isotope": "17O", "quadrupole_coupling_size_MHz": 6.8, "highest_NQR_line_MHz": 2.02}, "O7": {"Vzz_1e21_V_per_m2": -5.39, "asymmetry": 0.15, "Vzz_axis": "towards a neighbouring Mo", "isotope": "17O", "quadrupole_coupling_size_MHz": 3.34, "highest_NQR_line_MHz": 0.997}, "O8": {"Vzz_1e21_V_per_m2": 10.3, "asymmetry": 0.27, "Vzz_axis": "towards a neighbouring P", "isotope": "17O", "quadrupole_coupling_size_MHz": 6.41, "highest_NQR_line_MHz": 1.89}, "O9": {"Vzz_1e21_V_per_m2": 9.8, "asymmetry": 0.23, "Vzz_axis": "towards a neighbouring P", "isotope": "17O", "quadrupole_coupling_size_MHz": 6.06, "highest_NQR_line_MHz": 1.8}}}, "structure": {"cell": {"a": 15.944, "b": 6.25, "c": 8.05}, "sites": [["Mo", "4c", 0.0624, 0.25, 0.2334], ["Mo", "4c", 0.1983, 0.25, 0.5897], ["P", "4c", 0.244, 0.25, -0.0044], ["P", "4c", 0.4148, 0.25, 0.588], ["O", "4c", 0.1067, 0.25, 0.6888], ["O", "4c", 0.1524, 0.25, 0.0335], ["O", "4c", 0.159, 0.25, 0.3691], ["O", "4c", 0.2611, 0.25, 0.8087], ["O", "4c", 0.3283, 0.25, 0.5131], ["O", "4c", 0.4812, 0.25, 0.4517], ["O", "4c", 0.4932, 0.25, 0.1113], ["O", "8d", 0.069, 0.5559, 0.2035], ["O", "8d", 0.2101, 0.556, 0.5742]], "relaxed_in": "r²SCAN", "starting_structure": "a guess, made by putting other elements into another crystal's structure, and relaxing or resizing it with learned potentials"}, "ground_state": {"method": "r²SCAN", "program": "dft", "energy_above_hull_meV_per_atom": 0, "magnetic_order": "none"}, "notes_on_the_results": {"notes": ["By Löwdin's projections, O6's p orbital along the axis of Vzz holds 1.53 electrons, and the two across it 1.77 each on average; O8's p orbital along the axis of Vzz holds 1.52 electrons, and the two across it 1.74 each on average; O9's p orbital along the axis of Vzz holds 1.53 electrons, and the two across it 1.74 each on average. These counts move charge from anions to cations, so they compare only between sites with like neighbours, and to about 0.03 electron. In our tests such counts followed large changes of a gradient, but not always those of about 10%."]}, "run_times": {"this_property": ["r²SCAN single point with electric field gradients (60 atoms, 48 k-points): 40 s on 16 vCPUs (Intel Xeon).", "r²SCAN single point (60 atoms, 48 k-points): 32 s on 16 vCPUs (AMD EPYC).", "Together these used 19 vCPU-minutes."]}}